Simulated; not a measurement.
{"formula": "Al2O3", "space_group": "Ia-3", "property": "large polarons", "method": {"name": "r²SCAN, by Fröhlich's model and Feynman's solution of it, from the band masses, the Born charges and the vibrations at Γ", "program": "dft", "known_error": "In our tests on six simple semiconductors and halides, the electrons' coupling lay within 20% of the value that follows from measurements in five (listed by Devreese, arXiv:cond-mat/0004497) and was half of it in CuCl (whose measured phonon we took from memory), and holes, edges of d or f bands and compounds of Pb, Bi or Po weren't tested."}, "notes": ["Masses are in electron masses, at the polar phonons' energy from each band edge, and α is the Fröhlich coupling. The model leaves out short-range forces, which can trap a carrier whatever its α.", "Here k is in the reciprocal vectors of the cell that is given.", "The remaining notes are on the crystal's structure and ground state.", "The gap in r²SCAN is typically 20 to 30% too narrow, by our tests."], "structure": {"cell": {"a": 8.886}, "sites": [["Al", "8a", 0, 0, 0], ["Al", "24d", 0.2877, 0, 0.25], ["O", "48e", 0.0903, 0.1391, 0.6361]], "relaxed_in": "r²SCAN", "starting_structure": "a calculated one from the Alexandria database"}, "values": {"electron_frohlich_coupling": 1.63, "electron_polaron_binding_meV": 174, "electron_polaron_mass_m_e": 0.56, "hole_frohlich_coupling": null, "hole_polaron_binding_meV": null, "hole_polaron_mass_m_e": null, "mean_longitudinal_polar_phonon_meV": 104}, "ground_state": {"method": "r²SCAN", "program": "dft", "energy_above_hull_meV_per_atom": 40, "magnetic_order": "none"}, "notes_on_the_results": {"notes": ["ε∞ is 3.04 and ε₀ is 9.53, and 1/ε∞ − 1/ε₀, as a mean over directions, is 0.224. The longitudinal polar modes that screen most lie at about 102 meV.", "Electrons, at Γ: the conductivity mass is 0.41, and α uses ⟨√m⟩² = 0.40. Summed over the polar modes, α is 1.63, and with a mean phonon of 104 meV the length √(ħ/2mω) is 9.5 Å. The polaron is bound by 174 meV, and its mass is 0.56.", "Holes, at a point near k = (0.44, 0.36, 0): the conductivity mass is 15, and α uses ⟨√m⟩² = 17. Summed over the polar modes, α is 10.75, and with a mean phonon of 104 meV the length √(ħ/2mω) is 1.4 Å. The polaron is bound by 1580 meV, and its mass is 2500. By direction and band, the masses run from about 5.0 to 45 or more, so one mass stands for them only roughly. The polaron's binding and mass are unsure, since so strongly coupled a carrier may well trap itself and hop, which a large polaron's model doesn't describe. The conductivity mass and the polaron's mass are unsure, since they depend on how the band is interpolated and averaged between the calculated directions. None of these numbers for the holes counts as a value, since in some directions their band turns back short of the energy at which its mass is fitted, so that the fitted masses jump from one direction to the next.", "Each band within 0.12 eV of an edge is calculated out to 0.4 Å⁻¹ from it, and interpolated smoothly between the calculated directions. The conductivity mass is from the carriers' mean squared speed in those bands, by Boltzmann's weights. Their kT is set to two fifths of the phonons' energy, so that a parabolic band's current would be carried at that energy.", "For the coupling and the range of masses, a band is taken as a parabola in each direction, which understates α and the polaron's mass where it flattens further out. Where it doesn't reach the phonons' energy, the parabola is fitted where it comes nearest to that, and is rough. In the coupling, a split-off band counts by its Boltzmann factor at 300 K, or is left out if it's over 0.04 eV away and flat in some direction. A polaron's mass is the conductivity mass times the factor that Feynman's whole solution gives for the ellipsoid that best fits its band.", "The remaining notes are on the crystal's structure and ground state.", "The crystal lies 40 meV per atom above another structure of this formula, a measured one (COD 2300448) in space group R-3c."]}, "run_times": {"this_property": ["r²SCAN DFPT Γ-point phonons, permittivity and Born charges with their ground state (40 atoms, 3×3×3 k-mesh, further k-points of its own for the field's response): 41 s on 16 vCPUs (Intel Xeon).", "r²SCAN single point with band energies, 2 runs (40 atoms, 3×3×3 k-mesh): 16 s (bands at 56 k-points) and 24 s (bands at 197 k-points) on 16 vCPUs (Intel Xeon).", "r²SCAN single point with band energies (40 atoms, 3×3×3 k-mesh, bands at 1 k-point): 11 s on 4 vCPUs (Intel Xeon).", "Together these used 22 vCPU-minutes."]}}